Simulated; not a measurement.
{"formula": "Ca3Mg4Ga4", "space_group": "Immm", "property": "optical response and colour of a metal", "method": {"name": "r²SCAN", "program": "dft", "known_error": "In our tests on 21 metals, its reflectance near 633 nm missed the measured one by 4 percentage points in the median, but by 19 to 28 in copper, TiN and AuAl₂, and in an earlier test by 38 in VN."}, "notes": ["The spectrum is that of independent particles, without local fields or spin–orbit coupling. The free electrons' damping isn't calculated, but taken as 0.1 eV. The transitions between bands are smeared by 0.1 eV, and their lifetimes, which would smooth peaks and dips, are left out.", "A reflectance is a flat surface's at normal incidence, and the colour is that of its mirror reflection in daylight. They and ε are means over polarisations. The film is free-standing and has that mean ε, and the sunlight is AM1.5G. The sphere is far smaller than the wavelength, and a value for a range is a mean over photon energy.", "The lowest plasmon is taken as the first energy at which ε₁ rises through zero with an ε₂ under 2, or under 5 if that zero is sharp. The strongest peak of energy loss can lie far higher. Over 8 eV ε₁ often grazes zero, so the plasmon can be many eV wide, and another zero could have counted. Its energy hasn't been tested against measurement."], "values": {"unscreened_plasma_energy_of_free_electrons_eV": 3.91, "least_unscreened_plasma_energy_over_polarisations_eV": 3.46, "polarisation_of_plasmon_and_onset": "along a", "lowest_plasmon_eV": 12.13, "interband_onset_eV": null, "reflectance_percent": {"450 nm": 64, "550 nm": 65, "633 nm": 59, "650 nm": 57}, "permittivity_at_633_nm": {"ε1": 0.66, "ε2": 30}, "interband_ε2": {"0.5 eV": 46, "0.75 eV": 35, "1 eV": 22, "1.25 eV": 14, "1.5 eV": 17, "2 eV": 30, "3 eV": 9.2, "5 eV": 4.1}, "colour_CIELAB": {"L*": 84, "a*": -4, "b*": 0, "C*": 4}, "sunlight_absorbed_by_an_opaque_piece_percent": 39, "daylight_through_a_10_nm_film_percent": 17, "width_of_hyperbolic_range_eV": 0.0, "absorption_of_a_small_sphere_in_water_um2_per_um3": {"400 to 700 nm": 15, "700 to 1350 nm": 6.7}, "mean_interband_ε2_from_800_to_2500_nm": 25}, "structure": {"cell": {"a": 4.505, "b": 7.638, "c": 15.042}, "sites": [["Ca", "2a", 0, 0, 0], ["Ca", "4j", 0.5, 0, 0.3787], ["Mg", "8l", 0, 0.3059, 0.3276], ["Ga", "4h", 0, 0.1706, 0.5], ["Ga", "4i", 0, 0, 0.2198]], "relaxed_in": "r²SCAN", "starting_structure": "a calculated one from the Alexandria database"}, "ground_state": {"method": "r²SCAN", "program": "dft", "energy_above_hull_meV_per_atom": 18, "magnetic_order": "none"}, "notes_on_the_results": {"notes": ["The free electrons' plasma energy is 3.91 eV (4.3 along a, 4.0 along b and 3.5 along c). The plasmon is given for light polarised along a, where the crystal conducts best. That polarisation's ε₁ first rises through zero at 1.32 eV, but with an ε₂ of 13 that is too damped to count as a plasmon. The lowest zero that is sharp, or has little loss, is the plasmon at 12.13 eV.", "Up to 8 eV, the mean ε₂ of the transitions between bands has a local peak of 30 at 2.0 eV. For light polarised along a, the ε₂ of the transitions between bands is already over 1 at 0.3 eV, the lowest energy that is looked at, so no onset is given. A clear window, in which it stays under 1 just above the plasmon, is looked for only where the plasmon lies under 5 eV.", "At 633 nm, by axis, ε is 3.2 + 21i along a, 2.9 + 46i along b and −4.1 + 23i along c. Depending on the polarisation, it reflects 52% along a, 65% along b and 59% along c, a contrast of 13 points.", "Between 0.5 and 5 eV, a small sphere of it in water absorbs with its most prominent peak at 1.29 eV, where its cross-section for each volume is 8.5 μm² per μm³ and ε is −1.2 + 13i for the polarisation that absorbs most. By 5 eV that cross-section has risen further, to 127. The sphere's plasmon needs ε₁ near −3.5 and a small ε₂.", "From 1.22 eV to 1.47 eV, ε₁ is negative for one polarisation and positive for another, and that is the widest of several such stretches. But to count as hyperbolic it has to be larger in size than ε₂ in both, and no such range is 0.05 eV wide. Within that stretch it comes nearest at 1.34 eV, where ε is 1.1 + 14i along a, 6.7 + 13i along b and −7.9 + 15i along c."]}, "run_times": {"this_property": ["r²SCAN single point with independent-particle optics (11 atoms, 240 k-points, 88 empty bands): 48 min on 4 vCPUs (AMD EPYC)."]}}